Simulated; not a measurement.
{"formula": "CuGaS2", "space_group": "I-42d", "property": "the optical frequencies, with the atoms that move in each", "method": {"name": "lattice dynamics at Γ, starting from the crystal as relaxed in HSEsol", "program": "our DFT code", "run_in": "HSEsol", "as_run": ["Our DFT code calculated the vibrations at Γ by perturbation theory in HSEsol, for the relaxed crystal. The force constants come from a coarser k-mesh than usual, and are corrected by the change that r²SCAN shows between the two."], "in_general": "The harmonic frequencies at the zone centre of the primitive cell are calculated in the ground state's own method and magnetic order, for a metal or an insulator. They leave out the longitudinal shift, anharmonicity and the rest of the zone, so they can't show that a crystal is stable. Against 15 or more crystals' measurements, r²SCAN's and HSE06's highest frequency was typically 2 or 3% off, more if soft. Our DFT code gives the force constants, or VASP the forces on displaced atoms, from which our own scripts take them. The scripts impose the crystal's symmetry and the acoustic sum rule, and find the modes."}, "notes": ["Our DFT code calculated the vibrations at Γ by perturbation theory in HSEsol, for the relaxed crystal. The force constants come from a coarser k-mesh than usual, and are corrected by the change that r²SCAN shows between the two."], "structure": {"cell": {"a": 5.297, "c": 10.439}, "sites": [["Cu", "4a", 0, 0, 0], ["Ga", "4b", 0, 0, 0.5], ["S", "8d", 0.2526, 0.25, 0.125]], "relaxed_in": "HSEsol", "starting_structure": "a measured one from the Crystallography Open Database"}, "values": {"lowest_optical_vibration_at_Γ_in_cm⁻¹": 84, "highest_vibration_at_Γ_without_the_longitudinal_shift_in_cm⁻¹": 376}, "notes_on_the_results": {"notes": ["Optical vibrations at Γ in cm⁻¹, each with the element that has the largest share of its kinetic energy: 84 (×2, 74% Cu), 104 (51% Cu), 108 (77% Cu), 124 (×2, 56% Ga), 175 (×2, 46% Cu), 207 (67% Ga), 264 (74% S), 275 (×2, 79% S), 298 (100% S), 321 (100% S), 341 (×2, 66% S), 366 (100% S), 368 (80% S), 371 (×2, 81% S), 376 (82% S). In a polar crystal these are the transverse frequencies.", "Each element's frequency in cm⁻¹, if one of its atoms moved in every primitive cell, all in step, with the other atoms held, as a root mean square over sites and directions: Cu 137, Ga 212 and S 305. The root mean square of all the frequencies at Γ, with the three acoustic ones as zero, is 250 cm⁻¹."]}, "run_times": {"this_calculation": ["Our DFT code, HSEsol DFPT Γ-point phonons with their ground state (8 atoms, 32 k-points): 5.6 min on 16 vCPUs (Intel Xeon).", "Our DFT code, r²SCAN DFPT Γ-point phonons with their ground state (8 atoms, 32 k-points): 1.7 min on 4 vCPUs (Intel Xeon).", "Our DFT code, r²SCAN DFPT Γ-point phonons with their ground state (8 atoms, 147 k-points): 2.1 min on 16 vCPUs (Intel Xeon).", "Together these used 2.2 vCPU-hours."]}}